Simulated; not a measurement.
{"step": "AlClI3* → AlI3* + Cl*", "face": "IrAl(110)", "about": "Part of a network of reactions for the thermal atomic layer deposition of IrAl on itself. The slab was cut from the crystal at rev-vdW-DF2's lattice (a = 3.006 Å), and is 6.5 Å thick, with its lowest 50% of atoms held and Al and Ir outermost. In rev-vdW-DF2 it had the lowest surface energy, by only 1 to 3%, of 8 endings of 5 low-index faces that aren't polar, each in its smallest cell, at chemical potentials midway between those of the film's equilibria with its two neighbouring solids. In rev-vdW-DF2's tests of this slab with Cl, CO and an adatom, a finer k-mesh than the energies' moved an energy of adsorption by up to 0.04 eV (2.2%), a wider cell (where the site was the same) by 0.02 eV (1.0%), and more held layers by 0.08 eV (4.1%), where the percentages are of those energies' mean size.", "method": "Plane-wave PAW DFT in our DFT code. rev-vdW-DF2 made the structures and vibrations, from starts that learned potentials proposed, and r²SCAN+rVV10, optB88-vdW and RPBE are single points on those structures. optB88-vdW is close kin to rev-vdW-DF2, so their agreement shows little, and RPBE has no dispersion, so it binds large fragments too weakly. A star marks what is adsorbed. Each fragment is alone in its cell on a clean face, where a film that grows is crowded and rough. Energies are electronic, with no zero-point energy unless they say so. The slab is Al32Ir32, with its lowest 32 atoms held, in a cell of 1.02 nm² by 25 Å, with a dipole correction. Its k-mesh is 2×2 shifted for structures and 3×3 for energies, which are extrapolated from a Gaussian smearing of 0.2 eV. Each energy had a search for lower electronic states. rev-vdW-DF2's also tested for a magnet, and the other methods have spin only where it found one. Wavenumbers are with the slab held still, so by the reduced mass the stretch of a bond to one of its atoms is too low, by up to about half where that atom is much the lighter. Reactants and products are each at their lowest found, and apart, from runs that aren't among those timed here. For a metal complex that any cycle doses, a whole silane, H2, O2, O3 and N2O, that is only among the forms in which it lands from the gas. Atoms count as bonded within 1.22 times the sum of their covalent radii plus 0.1 Å, and hollows of different stacking aren't told apart.", "search": "The learned potential PET-MAD began 36 scans and 80 guesses with the bonds half made, and refined the lowest, which it also tried at 24 other places. Another learned potential climbed from 32 copies of the lowest tops. A second search began from a low pose of AlClI3* that DFT had relaxed, and DFT also tried pulling that apart. DFT tried 2 of the lowest paths, and a lower one may exist. Moves between sites and conformers are taken to be faster than the step. One calculator jumped between all these structures, which is the likely cause of any warning on its trajectory's energy.", "known_errors": ["Against 15 barriers of small molecules on Ru, Rh, Ir and NiAl, derived from measurements (three are those of functionals that match molecular beams, one of them RPBE), the mean absolute error was 0.41 eV (46% of the mean size) in rev-vdW-DF2, 0.50 (55%) in r²SCAN+rVV10, 0.35 (39%) in optB88-vdW and 0.16 (18%) in RPBE. On average rev-vdW-DF2 put the 7 from the gas 0.56 eV (77%) too low, the 5 splittings on the surface 0.29 eV (31%) too low and the 3 recombinations 0.28 eV (22%) too high. In rev-vdW-DF2, 29 differences between them of over 0.2 eV (0.87 on average) were 58% off, and 86% had the right sign. So rev-vdW-DF2 missed our pass mark (0.2 eV and 25%, with differences under 50% off and 85% right in sign). RPBE met it. Trends between faces are barely tested. No measured case had a halogen, a precursor or a large ligand, or was on Mo or a silicide.", "In all 26 whole reactions that were checked against tabulated enthalpies (of metal halides, carbonyls and RuO₄), all four methods put the way from the gaseous precursor to the film too far uphill, by a mean 1.6 to 1.9 eV a molecule (47% to 57% of the mean size). Their spread doesn't show this error, and how it's shared among the steps is unknown.", "A random 162 steps were searched again on PET-MAD alone, about three times as hard and from another seed. In rev-vdW-DF2 its top was over 0.1 eV lower (about 14% of a typical barrier) in 24, and that much higher in 11. Only 10 of the lower ones were converged saddles that lead to the products, and those were at most 0.5 eV lower.", "As a test of the program alone, VASP made r²SCAN+rVV10 single points on the same structures for 1099 steps of smaller fragments without spin. Its barriers differed from our DFT code's by a mean 0.004 eV (0.6% of their mean size), and by at most 0.03."], "outcome": "On the lowest proposed path DFT couldn't converge this step's saddle, so the barrier is only an estimate, which may be too high or too low. The top is no stationary point: DFT relaxed it with its reacting coordinates held where PET-MAD's path was highest, and with springs on any other bond within the adsorbate that was about to part. An earlier saddle, 0.43 eV lower in rev-vdW-DF2, changes how the reactants are bound, and this top is from a further search that began beyond it. ", "reaction_energy_eV": {"rev-vdW-DF2": 0.26, "r²SCAN+rVV10": 0.36, "optB88-vdW": 0.2, "RPBE": 0.14, "range": "0.22 eV, 92% of their mean size (0.16 eV without RPBE)", "signs": "agree"}, "in_rev-vdW-DF2": {"apart": {"AlClI3*": "Al to 2 Al and 2 Ir; I to 1 Al and 2 Ir (×2); I to 1 Al", "AlI3*": "Al to 1 Al and 1 Ir; I to 1 Ir; I to 1 Al and 1 Ir", "Cl*": "Cl to 2 Al and 1 Ir"}, "at_the_top": {"bonds_to_the_slab_Å": {"Al1–Ir(s)": [3.11], "Cl2–Ir(s)": [2.61], "I4–Ir(s)": [2.72], "I5–Ir(s)": [2.75]}, "own_bonds_Å": {"Al1–Cl2": 2.19, "Al1–I3": 2.54, "Al1–I4": 2.71, "Al1–I5": 2.65}, "bader_charge_e": -0.19, "bader_charges_e": {"Al1": 2.03, "Cl2": -0.73, "I3": -0.67, "I4": -0.41, "I5": -0.43}, "work_function_eV": {"clean": 5.22, "with_it": 5.27}, "d_band_centre_of_the_bonded_atoms_when_clean_eV": -1.69, "largest_move_of_a_slab_atom_Å": 0.2, "wavenumbers_cm-1": "51i 26 31 34 38 58 75 78 112 122 136 178 257 299 416", "structure_Å": "Al1 0.00 0.00 2.80; Cl2 2.12 -0.25 2.31; I3 0.06 0.31 5.32; I4 -1.80 1.99 2.47; I5 -0.96 -2.45 2.56; Ir(s) 1.13 0.00 -0.09; Ir(s) -2.29 2.39 -0.18; Ir(s) -0.50 -2.59 -0.15"}}, "notes": ["Another path has a saddle in rev-vdW-DF2, at -0.00 eV from this top."], "doubts": ["Some of these results are doubtful; see the notes after them."], "notes_on_the_results": {"doubts": ["AlClI3* is 0.86 eV higher in rev-vdW-DF2 in the lowest pose found with no bond past the usual limit."]}, "run_times": ["a search for a fragment's poses with the learned potential PET-MAD (69 atoms): 320 s on 16 vCPUs (Intel Xeon).", "a search for a step's saddles with the learned potential PET-MAD, 3 runs (69 atoms): 563 to 2,359 s each on 16 vCPUs (AMD EPYC).", "rev-vdW-DF2 search for a saddle and its ends in our DFT code, with the learned potential PET-MAD choosing the steps, 5 runs (69 atoms): 275 to 1,966 s each on 16 vCPUs (AMD EPYC, Intel Xeon).", "rev-vdW-DF2 relaxation of a slab in our DFT code (64 atoms): 18 s on 16 vCPUs (AMD EPYC).", "rev-vdW-DF2 single point on a slab in our DFT code, with a search for lower electronic states, 3 runs (64 to 69 atoms): 13 to 533 s each on 16 vCPUs (AMD EPYC, Intel Xeon).", "r²SCAN+rVV10 single point on a slab in our DFT code, with a search for lower electronic states, 2 runs (64 to 69 atoms): 79 to 97 s each on 16 vCPUs (AMD EPYC).", "optB88-vdW single point on a slab in our DFT code, with a search for lower electronic states, 2 runs (64 to 69 atoms): 30 to 91 s each on 16 vCPUs (AMD EPYC, Intel Xeon).", "RPBE single point on a slab in our DFT code, with a search for lower electronic states, 2 runs (64 to 69 atoms): 19 to 26 s each on 16 vCPUs (AMD EPYC).", "searches for saddles and their ends with a learned potential, and not DFT (69 atoms): 20 s on one shared H100.", "rev-vdW-DF2 force constants of an adsorbate by finite differences in our DFT code (69 atoms): 386 s on 16 vCPUs (AMD EPYC)."]}